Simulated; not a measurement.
{"formula": "C2O2N2Br2", "space_group": "P2_12_12_1", "property": "effective masses", "method": {"name": "r²SCAN+rVV10 without spin–orbit coupling or phonons, as the bare bands' conductivity masses, averaged over each edge's carriers at 300 K", "program": "The DFT code and BoltzTraP2 26.3.1"}, "notes": ["A carrier's mass is the harmonic mean over directions.", "The distance to the next band is the least at one k-point, among the states within 0.1 eV of the edge.", "Values are capped at 50 mₑ. A heavier mass is only rough, and the interpolation's noise can make it far too light.", "Coordinates of k are in the reciprocal axes of the conventional cell.", "The remaining notes are on the crystal's structure and ground state.", "In a crystal of molecules, the gap in r²SCAN+rVV10 was typically 35 to 45% narrower than by G₀W₀ in our tests."], "structure": {"cell": {"a": 5.803, "b": 7.8, "c": 12.69}, "sites": [["C", "4a", 0.0282, 0.0889, 0.0981], ["C", "4a", 0.1685, 0.1975, 0.16], ["O", "4a", 0.1033, 0.8425, 0.425], ["O", "4a", 0.148, 0.498, 0.1757], ["N", "4a", 0.0915, 0.3555, 0.1457], ["N", "4a", 0.1311, 0.6737, 0.4518], ["Br", "4a", 0.0612, 0.8543, 0.0864], ["Br", "4a", 0.0787, 0.8552, 0.7403]], "relaxed_in": "r²SCAN+rVV10", "starting_structure": "a measured one from the Crystallography Open Database"}, "values": {"electron_mass_mₑ": 13, "electron_masses_by_direction_mₑ": {"along b": 6.5, "along c": 18, "along a": "over 50"}, "electron_density_of_states_mass_mₑ": 16, "effective_density_of_conduction_states_at_300_K_per_cm3": 1.6e+21, "conduction_bottom_at": "near k = (0.29, 0, 0)", "distance_to_the_next_conduction_band_eV": 0.0, "hole_mass_mₑ": 3.7, "hole_masses_by_direction_mₑ": {"along a": 2.3, "along b": 3.5, "along c": 9.9}, "hole_density_of_states_mass_mₑ": 3.7, "effective_density_of_valence_states_at_300_K_per_cm3": 1.8e+20, "valence_top_at": "Γ", "distance_to_the_next_valence_band_eV": 0.0}, "ground_state": {"method": "r²SCAN+rVV10", "program": "dft", "energy_above_hull_meV_per_atom": 750, "magnetic_order": "none"}, "notes_on_the_results": {"notes": ["Electrons, whose edge lies at a point near k = (0.29, 0, 0): 6.48 mₑ along b, 18.1 along c and 58 along a, with a harmonic mean of 13.2. Their density-of-states mass, with all bands and valleys, is 15.7 mₑ. At the edge's own wavevector, the next band lies 0.04 eV higher. Among the states within 0.1 eV of the edge, that vertical distance falls to zero."], "on_the_method": {"known_error": "We have no test on crystals of molecules or on bands as narrow as its electrons' and holes', whose masses depend strongly on the functional, and whose real carriers often hop as small polarons."}}, "run_times": {"this_property": ["r²SCAN+rVV10 single point with band energies, 5 runs (32 atoms, 16 k-points): from 9 s (bands at 28 k-points) to 1.7 min (bands at 320 k-points) on 16 vCPUs, summing to 4.7 min.", "r²SCAN+rVV10 single point with band energies (32 atoms, 16 k-points, bands at 1 k-point): 19 s on 4 vCPUs (Intel Xeon).", "BoltzTraP2, band interpolation and Boltzmann transport (32 atoms, 8 bands, 241 irreducible k-points): 4 s on 4 vCPUs (Intel Xeon).", "Together these used 76 vCPU-minutes."]}}